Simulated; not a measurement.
{"formula": "EuCO3", "space_group": "Pnma", "property": "electric field gradients and quadrupole couplings", "method": {"name": "r²SCAN", "program": "dft", "known_error": "In our tests on 74 crystals, none a known magnet or with a U, 83 quadrupole couplings lay typically 10% from the measured ones, but small ones can be far off, and in four salts with nearly degenerate d orbitals Fe's Mössbauer splittings were mostly 1.6 to 3 times too large."}, "notes": ["The gradients are for atoms at rest. Vzz is the tensor's principal value of largest size. A coupling is the size of eQVzz/h, for the isotope's tabulated quadrupole moment Q (Stone, IAEA, INDC(NDS)-0833, 2021). A site's number counts its element's sites in the structure's order.", "Spin–orbit coupling is left out, which can move the gradients at and beside Eu. In our tests it moved some heavy elements' by next to nothing, and Bi's in Bi₂Se₃ by over half.", "We haven't compared a gradient at Eu with measurement, so the known error doesn't cover it.", "The gradients are those of the magnetic state, whose order, uneven filling of the orbitals or slight distortion can give a site a gradient or an asymmetry that the structure's symmetry forbids. Where it makes a site's atoms differ, the largest is given. An NQR line leaves out the hyperfine field of that order, which would split it.", "The remaining notes are on the crystal's structure and ground state.", "r²SCAN can make the volume of a compound of divalent Eu 5% too small.", "Going by its formulas, the lowest mixture of competing phases holds more trivalent Eu than the crystal does. r²SCAN binds that ion too weakly, and so puts the crystal too low against that mixture, by up to about 120 meV per atom.", "r²SCAN puts europium's filled 4f states too high, so the real gap may be much wider than r²SCAN's.", "r²SCAN can choose the wrong magnetic order, or give one to a crystal that really has none."], "caution": "Some of these results are doubtful; see the notes after them.", "values": {"sites": {"Eu": {"Vzz_1e21_V_per_m2": 2.64, "asymmetry": 0.14, "isotope": "151Eu", "quadrupole_coupling_size_MHz": 57.5, "highest_NQR_line_MHz": 17.2}, "C": {"Vzz_1e21_V_per_m2": 2.88, "asymmetry": 0.02}, "O1": {"Vzz_1e21_V_per_m2": 11.5, "asymmetry": 0.95, "Vzz_axis": "along c (towards a neighbouring C)", "isotope": "17O", "quadrupole_coupling_size_MHz": 7.12, "highest_NQR_line_MHz": 1.9}, "O2": {"Vzz_1e21_V_per_m2": 11.5, "asymmetry": 0.92, "Vzz_axis": "towards a neighbouring C", "isotope": "17O", "quadrupole_coupling_size_MHz": 7.09, "highest_NQR_line_MHz": 1.9}}}, "structure": {"cell": {"a": 5.95, "b": 5.102, "c": 8.443}, "sites": [["Eu", "4c", 0.2448, 0.25, 0.0842], ["C", "4c", 0.0863, 0.25, 0.7426], ["O", "4c", 0.0955, 0.25, 0.5903], ["O", "8d", 0.0872, 0.0314, 0.8192]], "relaxed_in": "r²SCAN", "starting_structure": "a calculated one from the Materials Project"}, "ground_state": {"method": "r²SCAN", "program": "dft", "energy_above_hull_meV_per_atom": 0, "magnetic_order": "ferromagnetic"}, "notes_on_the_results": {"notes": ["By Löwdin's projections, O1's p orbital along the axis of Vzz holds 1.42 electrons, and the two across it 1.71 each on average; O2's p orbital along the axis of Vzz holds 1.42 electrons, and the two across it 1.71 each on average. These counts move charge from anions to cations, so they compare only between sites with like neighbours, and to about 0.03 electron. In our tests such counts followed large changes of a gradient, but not always those of about 10%.", "Where the asymmetry is near 1, Vzz's sign and axis say little.", "The remaining notes are on the crystal's structure and ground state.", "Learned potentials relaxed some other structures of this formula and put them higher, and DFT didn't calculate them, so one may still be lower."]}, "run_times": {"this_property": ["r²SCAN single point with electric field gradients (20 atoms, 192 k-points, spin-polarised): 28 s on 16 vCPUs (AMD EPYC).", "r²SCAN single point (20 atoms, 192 k-points, spin-polarised): 40 s on 16 vCPUs (AMD EPYC).", "Together these used 18 vCPU-minutes."]}}